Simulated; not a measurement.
{"property": "migration barrier, by several methods", "host": "SiC", "host_structure": "4H", "defect": "interstitial F", "charge": -1, "unpaired_electrons": 0, "definition": "The highest point of the lowest path that was found on which the guest can travel without end in at least one direction, counted from the defect's lowest form (a form is a relaxed local minimum), at a fixed charge and spin. As for diffusion in equilibrium, the path needn't pass through that form, though a guest that starts there has to get out of it first. The guest may take a host atom's site while that atom stays beside it (within 3.3 Å for the lowest form, unless the path has a lower one, and about 4.7 Å on the way, or 0.3 Å more in the larger cell). It leaves out the energy to form the defect, and any trapping at others. That path is r²SCAN's, for travel within the (0 0 1) plane. A rough first look in r²SCAN tried the charges +1 and −1. This one was taken as the lowest of those over part of the gap. It needn't be the stable one at a given Fermi level.", "in_every_method": "The structures are r²SCAN's, in fixed supercells on the host's r²SCAN lattice, and the other methods' values are at those. A method shares the doubts of those that it builds on. There is no zero-point, thermal or spin–orbit term, and the two functionals have no added dispersion term. The values are for supercells with no spin polarisation, and a state with opposite moments on two parts of the defect can be lower. A charged cell has a uniform background, and no correction, which would nearly cancel in a barrier.", "check_against_measurements": "Only the two functionals were set against measurements of anything like this defect. The search can miss a lower form or path, which no later method would mend, and a measured barrier can include trapping or be along a harder direction.", "methods": [{"method": "r²SCAN", "program": "dft", "how": "Plane-wave PAW DFT, on the host's r²SCAN lattice, with the supercell fixed and all atoms free. Forms were relaxed from many starts and joined by climbing-image elastic bands, in r²SCAN at 420 eV, in 96 sites with one mean-value k-point. The search then went on from its low forms and hops in 400 sites with one mean-value k-point. In all it took 87 relaxations and 53 bands in r²SCAN. r²SCAN's barrier is from single points on the deciding structures, at 520 eV with 2×2×2 k-points. Those runs were made earlier, and aren't among the times below.", "known_error": "It missed 10 loosely measured barriers of interstitials, most in nitrides, by 0.43 eV on average (at worst 1.15 too low).", "barrier_eV": 2.44}, {"method": "HSE06", "program": "dft", "how": "r²SCAN's value, plus the change from r²SCAN to HSE06 in self-consistent single points, in 96 sites at 520 eV with one mean-value k-point.", "known_error": "With its own structures it did about as well as r²SCAN on those.", "barrier_eV": 2.47}, {"method": "RPA+ on r²SCAN's orbitals", "program": "dft", "how": "r²SCAN's value, plus the change from r²SCAN to exact exchange with random-phase correlation and a local short-range correction, evaluated once on r²SCAN's orbitals. That is for the whole cell of 96 sites at 500 eV, without the cores' correlation, at the one k-point (½, ½, 0).", "known_error": "It wasn't checked on this sort of defect, and was no nearer than r²SCAN to other guests' measured barriers. Another k-point moved its change by up to 0.24 eV in a test with a small gap, and by 0.03 or less in four others.", "barrier_eV": 2.72, "each_run_with_its_scf": ["9.8 minutes on 32 vCPUs, with 19 GiB", "9.8 minutes on 32 vCPUs, with 19 GiB"]}, {"method": "RPA+ on HSE06's orbitals", "program": "dft", "how": "HSE06's value, plus the change from HSE06 to exact exchange with random-phase correlation and a local short-range correction, evaluated once on HSE06's orbitals. That is for the whole cell of 96 sites at 500 eV, without the cores' correlation, at the one k-point (½, ½, 0).", "known_error": "It wasn't checked on this sort of defect, and was no nearer than r²SCAN to other guests' measured barriers. Other k-points moved its change by up to 0.05 eV in five hops in Si and Ge.", "barrier_eV": 2.69, "each_run_with_its_scf": ["12.7 minutes on 32 vCPUs, with 24 GiB", "12.2 minutes on 32 vCPUs, with 24 GiB"]}, {"method": "CCSD(T) embedded in RPA+", "program": "dft", "how": "The value in RPA+ on HSE06's orbitals, plus the change when coupled cluster with singles, doubles and perturbative triples replaces it for 64 electrons on and around 1 F, 7 C and 6 Si, in the same cell and at the same k-point. It keeps about 8 to 11 virtual natural orbitals for each occupied one, with an MP2 correction for more. The rest of the crystal stays in RPA+.", "known_error": "It wasn't checked on this sort of defect, and was no nearer than r²SCAN to other guests' measured barriers. A larger region or more virtual orbitals moved it by up to 0.03 eV in five simple closed-shell hops.", "doubts": ["Some of these results are doubtful; see the notes after them."], "barrier_eV": 2.68, "each_run_with_its_scf_and_rpa": ["41.6 minutes on 32 vCPUs, with 42 GiB", "36.7 minutes on 32 vCPUs, with 41 GiB"], "notes_on_the_results": {"doubts": ["The region's orbitals weren't clearly set apart from the rest in both structures, so the two regions may not be alike."]}}], "warnings_in_those_runs": {"correlation_precision": "With these settings, the correlated method runs partly below double precision."}, "structures": {"about": "r²SCAN's places in the smaller cell, in Å, of the atoms near the change, at the minimum and then at the saddle, where like atoms are paired by nearness. The saddle needn't lie beside the minimum, so the arrows needn't show a single hop, and an atom's periodic image may be nearer to the guest than the place that is shown. A star marks CCSD(T)'s region.", "unit_cell_ang": [[3.078, 0.0, 0.0], [-1.539, 2.665, 0.0], [0.0, 0.0, 10.077]], "supercell_ang": [[0.0, 0.0, 10.077], [0.0, 10.661, 0.0], [-9.233, -5.33, 0.0]], "atoms": ["F* 0.00 0.00 0.00 → -1.42 0.83 -2.26", "C* -1.61 0.93 -1.33 → -1.55 0.89 -0.22", "Si* -1.55 0.90 -3.17 → -1.52 0.88 -3.82", "Si* -3.10 1.79 -0.65 → -3.11 1.79 -0.48", "Si* 0.00 1.75 -0.63 → 0.02 1.78 -0.48", "Si* -1.52 -0.88 -0.63 → -1.54 -0.91 -0.48", "Si* 1.52 -0.88 -0.63 → 1.53 -0.89 -0.63", "Si* -1.54 0.89 1.89 → -1.54 0.89 1.66", "C* -1.60 -0.92 1.31 → -1.54 -1.04 1.40", "C* 0.00 1.85 1.31 → 0.13 1.85 1.40", "C* 1.60 -0.92 1.31 → 1.53 -0.89 1.27", "C* 1.61 0.93 -1.33 → 1.51 0.89 -1.27", "C* 0.00 -1.86 -1.33 → -0.01 -1.76 -1.27", "C* 0.00 0.00 -3.78 → 0.09 -0.05 -3.94", "C -3.08 1.78 1.25 → -3.21 1.85 1.40", "C -1.54 2.68 -3.79 → -1.54 2.73 -3.91", "C -3.08 -0.01 -3.79 → -3.13 -0.03 -3.91", "Si 1.55 0.89 1.89 → 1.59 0.90 1.91", "Si 0.00 -1.78 1.89 → 0.01 -1.83 1.91", "C -4.63 0.89 -1.26 → -4.59 0.89 -1.26", "C -3.08 3.56 -1.26 → -3.07 3.53 -1.26", "Si 1.56 0.90 -3.17 → 1.53 0.88 -3.17", "C -3.08 -1.78 -1.27 → -3.06 -1.76 -1.26", "C 0.00 3.56 -1.27 → -0.01 3.53 -1.26", "Si 0.00 -1.80 -3.17 → 0.00 -1.76 -3.17", "Si 0.00 3.56 -3.15 → -0.01 3.54 -3.16", "Si -3.08 -1.78 -3.15 → -3.07 -1.76 -3.16", "Si -3.07 3.55 -3.15 → -3.06 3.54 -3.16"]}, "run_times": ["r²SCAN single point, in the DFT code, 2 runs (97 atoms): 7 to 10 s each on 16 vCPUs (AMD EPYC).", "HSE06 single point, in the DFT code, 2 runs (97 atoms): 29 to 37 s each on 16 vCPUs (AMD EPYC).", "RPA+ single point on r²SCAN's orbitals, in the DFT code, 2 runs (97 atoms): 587 to 591 s each on 32 vCPUs (AMD EPYC).", "RPA+ single point on HSE06's orbitals, in the DFT code, 2 runs (97 atoms): 731 to 764 s each on 32 vCPUs (AMD EPYC).", "CCSD(T) within RPA+ single point on HSE06's orbitals, in the DFT code, 2 runs (97 atoms): 2,204 to 2,498 s each on 32 vCPUs (AMD EPYC)."]}